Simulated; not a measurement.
{"formula": "MnGe13Si17P", "space_group": "Pm", "property": "effective masses", "method": {"name": "r²SCAN without spin–orbit coupling or phonons, as the bare bands' conductivity masses, averaged over each edge's carriers at 300 K", "program": "The DFT code and BoltzTraP2 26.3.1", "known_error": "We have no test on magnets, whose masses depend strongly on the functional."}, "notes": ["A carrier's mass is the harmonic mean over directions.", "The distance to the next band is the least at one k-point, among the states within 0.1 eV of the edge.", "The moments are held in their order, which a real crystal may have lost at 300 K. Another order, even of nearly the same energy, can halve or double a heavy mass.", "The remaining notes are on the crystal's structure and ground state.", "r²SCAN can choose the wrong magnetic order, or give one to a crystal that really has none."], "caution": "Some of these results are doubtful; see the notes after them.", "values": {"electron_mass_mₑ": 0.67, "electron_masses_by_direction_mₑ": {"along b": 0.49, "along a": 0.64, "along c": 1.2}, "electron_density_of_states_mass_mₑ": 0.51, "effective_density_of_conduction_states_at_300_K_per_cm3": 9.1e+18, "distance_to_the_next_conduction_band_of_its_spin_eV": 0.66, "hole_mass_mₑ": 0.39, "hole_masses_by_direction_mₑ": {"along b": 0.22, "at 11° from a": 0.39, "at 11° from the normal to the ab plane": 1.7}, "hole_density_of_states_mass_mₑ": 0.69, "effective_density_of_valence_states_at_300_K_per_cm3": 1.4e+19, "distance_to_the_next_valence_band_of_its_spin_eV": 0.0}, "structure": {"cell": {"a": 5.581, "b": 3.918, "c": 30.916, "beta": 90.45}, "sites": [["Mn", "1a", -0.0259, 0, -0.0018], ["Ge", "1a", 0.0214, 0, 0.6246], ["Ge", "1a", 0.0327, 0, 0.8787], ["Ge", "1a", 0.0115, 0, 0.1208], ["Ge", "1a", 0.2634, 0, 0.4359], ["Ge", "1a", 0.2747, 0, 0.69], ["Ge", "1b", 0.5028, 0.5, 0.1856], ["Ge", "1b", 0.5217, 0.5, 0.9388], ["Ge", "1b", 0.5248, 0.5, 0.4358], ["Ge", "1b", 0.5343, 0.5, 0.6891], ["Ge", "1b", 0.7528, 0.5, 0.1212], ["Ge", "1b", 0.7659, 0.5, 0.2495], ["Ge", "1b", 0.7771, 0.5, 0.5012], ["Ge", "1b", 0.7876, 0.5, 0.7544], ["Si", "1a", 0.0126, 0, 0.372], ["Si", "1a", 0.037, 0, 0.7544], ["Si", "1a", 0.0271, 0, 0.5006], ["Si", "1a", 0.0167, 0, 0.2486], ["Si", "1a", 0.2542, 0, 0.1858], ["Si", "1a", 0.279, 0, 0.9434], ["Si", "1a", 0.2673, 0, 0.3109], ["Si", "1a", 0.2789, 0, 0.5623], ["Si", "1a", 0.2896, 0, 0.8159], ["Si", "1a", 0.2608, 0, 0.0573], ["Si", "1b", 0.5198, 0.5, 0.5634], ["Si", "1b", 0.5103, 0.5, 0.3118], ["Si", "1b", 0.5304, 0.5, 0.8166], ["Si", "1b", 0.4932, 0.5, 0.0591], ["Si", "1b", 0.7719, 0.5, 0.6248], ["Si", "1b", 0.7844, 0.5, 0.8778], ["Si", "1b", 0.7703, 0.5, 0.3724], ["P", "1b", 0.7466, 0.5, 0.0034]], "relaxed_in": "r²SCAN", "starting_structure": "a calculated one from the Open Quantum Materials Database"}, "ground_state": {"method": "r²SCAN", "program": "dft", "energy_above_hull_meV_per_atom": 53, "magnetic_order": "antiferromagnetic"}, "notes_on_the_results": {"notes": ["The gap of these bands, 0.17 eV, is well under HSE06's, 0.37, but HSE06 can overstate the gaps of such compounds, so either may be the nearer.", "The real crystal may be a metal, without these band edges.", "The magnetic cell is twice as large as the crystal's primitive cell. That folds the bands, so the next band can be the same one, brought from another wavevector.", "The remaining notes are on the crystal's structure and ground state.", "Calculated moments can open a gap as narrow as this crystal's in one that is really a metal, as r²SCAN's do in TaSe₂, though a real gap may also be wider."]}, "run_times": {"this_property": ["r²SCAN single point with band energies, 8 runs (64 atoms, 30 k-points, spin-polarised): from 4.2 min (bands at 15 k-points) to 27 min (bands at 121 k-points) on 16 vCPUs (Intel Xeon), summing to 2.7 h.", "BoltzTraP2, band interpolation and Boltzmann transport (64 atoms, 16 bands, 620 irreducible k-points): 10 s on 4 vCPUs (AMD EPYC).", "Together these used 43 vCPU-hours."]}}